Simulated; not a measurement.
{"formula": "SrHfSi3O9", "space_group": "P-6c2", "property": "large polarons", "method": {"name": "r²SCAN, by Fröhlich's model and Feynman's solution of it, from the band masses, the Born charges and the vibrations at Γ", "program": "dft", "known_error": "In our tests on six simple semiconductors and halides, the electrons' coupling lay within 20% of the value that follows from measurements in five (listed by Devreese, arXiv:cond-mat/0004497) and was half of it in CuCl (whose measured phonon we took from memory), and holes, edges of d or f bands and compounds of Pb, Bi or Po weren't tested."}, "notes": ["Spin–orbit coupling is left out. Where an edge is made of the levels of Hf, other than s levels, it can change that carrier's mass severalfold, and the other values change with the mass.", "Masses are in electron masses, at the polar phonons' energy from each band edge, and α is the Fröhlich coupling. The model leaves out short-range forces, which can trap a carrier whatever its α.", "The remaining notes are on the crystal's structure and ground state.", "The gap in r²SCAN is typically 20 to 30% too narrow, by our tests."], "structure": {"cell": {"a": 6.622, "c": 10.036}, "sites": [["Sr", "2a", 0, 0, 0], ["Hf", "2c", "1/3", "2/3", 0], ["Si", "6k", 0.4333, 0.052, 0.25], ["O", "6k", 0.419, 0.2912, 0.25], ["O", "12l", 0.0877, 0.394, 0.1157]], "relaxed_in": "r²SCAN", "starting_structure": "a guess, made by putting other elements into another crystal's structure, and relaxing or resizing it with learned potentials"}, "values": {"electron_frohlich_coupling": 2.77, "electron_polaron_binding_meV": 176, "electron_polaron_mass_m_e": 0.92, "hole_frohlich_coupling": 7.84, "hole_polaron_binding_meV": null, "hole_polaron_mass_m_e": null, "mean_longitudinal_polar_phonon_meV": 61}, "ground_state": {"method": "r²SCAN", "program": "dft", "energy_above_hull_meV_per_atom": 2, "magnetic_order": "none"}, "notes_on_the_results": {"notes": ["ε∞ is 2.78 and ε₀ is 8.32, and 1/ε∞ − 1/ε₀, as a mean over directions, is 0.239. The longitudinal polar modes that screen most lie between 20 and 139 meV. One mean stands for them only roughly.", "Electrons, at Γ: the conductivity mass is 0.52, and α uses ⟨√m⟩² = 0.52. Summed over the polar modes, α is 2.77, and with a mean phonon of 61 meV the length √(ħ/2mω) is 10.9 Å. The polaron is bound by 176 meV, and its mass is 0.92.", "Holes, at K: the conductivity mass is 3.0, and α uses ⟨√m⟩² = 4.2. Summed over the polar modes, α is 7.84, and with a mean phonon of 61 meV the length √(ħ/2mω) is 3.8 Å. The polaron is bound by 579 meV, and its mass is 450. With the band's anisotropy, the coupling is taken to add to the polaron's mass as α = 10.59 would in a round band. By direction and band, the masses run from about 1.3 to 11 or more, so one mass stands for them only roughly. The polaron's binding and mass count as no value, since so strongly coupled a carrier may well trap itself and hop, which a large polaron's model doesn't describe."]}, "run_times": {"this_property": ["r²SCAN DFPT Γ-point phonons, permittivity and Born charges with their ground state (28 atoms, 48 k-points, further k-points of its own for the field's response): 80 s on 16 vCPUs (AMD EPYC).", "r²SCAN single point with band energies, 2 runs (28 atoms, 48 k-points): 20 s (bands at 56 k-points) and 22 s (bands at 42 k-points) on 16 vCPUs (AMD EPYC).", "Together these used 33 vCPU-minutes."]}}